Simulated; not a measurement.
{"formula": "Pt5Zn4Al", "space_group": "P4/mmm", "property": "Bader charges", "method": {"name": "r²SCAN, with Bader's analysis of the density", "program": "our DFT code", "known_error": "In our tests on over 100 crystals, our DFT code's and VASP's mean charges of an element differed by 0.01 e in the median, and by about 0.3 e at most, in perchlorates, where our DFT code's match a calculation with all the electrons."}, "notes": ["Sites are numbered by element in the order of the structure's list, and are given only where an element's atoms differ by 0.05 e or more.", "A Bader charge is not an oxidation state: in a salt it's usually smaller, and in an alloy it also counts how the atoms share the space.", "Our own script averages the atoms' charges, and gives any maximum of the density on a bond between two like atoms of a non-metal or metalloid to those atoms.", "Electrons between the atoms, as in an electride, count as an atom's unless the density has a maximum there.", "The values leave out spin–orbit coupling."], "values": {"mean_charges_e": {"Pt": -0.97, "Zn": 0.65, "Al": 2.24}, "charges_of_unlike_sites_e": {"Pt1": -0.67, "Pt2": -0.69, "Pt3": -1.41}, "mean_basin_volumes_Å3": {"Pt": 19.3, "Zn": 10.3, "Al": 4.5}}, "structure": {"cell": {"a": 2.847, "c": 17.51}, "sites": [["Pt", "1a", 0, 0, 0], ["Pt", "2g", 0, 0, 0.1996], ["Pt", "2g", 0, 0, 0.4046], ["Zn", "2h", 0.5, 0.5, 0.0995], ["Zn", "2h", 0.5, 0.5, 0.298], ["Al", "1d", 0.5, 0.5, 0.5]], "relaxed_in": "r²SCAN", "starting_structure": "a calculated one from the Alexandria database"}, "ground_state": {"method": "r²SCAN", "program": "our DFT code", "energy_above_hull_meV_per_atom": 8, "magnetic_order": "none"}, "run_times": {"this_property": ["Our DFT code, r²SCAN single point with Bader charges (10 atoms, 576 k-points): 25 s on 4 vCPUs (AMD EPYC)."]}}